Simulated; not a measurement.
{"series": "The ions of MO(NMe2), in the gas", "what_changes": "the central atom, M", "about": "These values are gathered from the members' own records, and the series may have further members that aren't given here. A pair of members is compared in the methods that have both. The methods disagree on it if two put it in opposite orders, each by more than any stated margin, and it's otherwise too close to tell if one is within that margin. Signs are counted likewise. A percentage is null where the mean size is within the margin. Agreement between methods doesn't show that they're right.", "quantities": [{"quantity": "the vertical ionisation energy, in eV", "methods_and_checks": ["Single points in PySCF, in a triple-zeta basis with diffuse functions (quadruple zeta for CCSD(T)), on ωB97X-D3(BJ) structures, with a shared spin–orbit shift and, unless the value is vertical, zero-point energy. A member may never have been made. The check that follows covers only the members that are marked as within it. On 24 measured vertical ionisation energies of transition metals' compounds (d⁰ and d¹⁰ halides and oxides, metallocenes and two carbonyls), ωB97M-V is off by a mean of 0.22 eV (2.3%), which passes the limit of 5% that was set beforehand, as do its trends."], "members": [{"member": "MoO(NMe2)", "ωB97M-V": 7.22, "PBE0-D3(BJ)": 7.28, "r²SCAN-D4": 7.33, "B2GP-PLYP-D3(BJ)": 7.14, "CCSD(T)": 7.27}, {"member": "WO(NMe2)", "note": "In the reference determinant of CCSD(T), WO(NMe2)⁺ at the neutral's structure is a mixture of spins (⟨S²⟩ is 2.28, against 2.00 for a pure triplet), which makes CCSD(T) and B2GP-PLYP-D3(BJ) less sure.", "ωB97M-V": 7.78, "PBE0-D3(BJ)": 7.67, "r²SCAN-D4": 7.55, "B2GP-PLYP-D3(BJ)": 7.79, "CCSD(T)": 7.67}, {"member": "ReO(NMe2)", "ωB97M-V": 7.54, "PBE0-D3(BJ)": 7.26, "r²SCAN-D4": 7.18, "B2GP-PLYP-D3(BJ)": 7.37, "CCSD(T)": 7.35}], "agreement": {"margin": 0.05, "all methods": {"on_each_member's_sign": {"agree": 3, "disagree": 0}, "on_each_pair's_order": {"agree": 2, "disagree": 1}}, "PBE0-D3(BJ) against ωB97M-V": {"on_each_member's_sign": {"agree": 3, "disagree": 0}, "on_each_pair's_order": {"agree": 2, "disagree": 0, "too_close_to_tell": 1}, "mean_difference": -0.11, "mean_absolute_difference_as_percent_of_the_mean_size": 2.0, "mean_absolute_difference_in_changes_between_members_as_percent_of_their_mean_size": 60.7}, "r²SCAN-D4 against ωB97M-V": {"on_each_member's_sign": {"agree": 3, "disagree": 0}, "on_each_pair's_order": {"agree": 2, "disagree": 1}, "mean_difference": -0.16, "mean_absolute_difference_as_percent_of_the_mean_size": 3.1, "mean_absolute_difference_in_changes_between_members_as_percent_of_their_mean_size": 83.9}, "B2GP-PLYP-D3(BJ) against ωB97M-V": {"on_each_member's_sign": {"agree": 3, "disagree": 0}, "on_each_pair's_order": {"agree": 3, "disagree": 0}, "mean_difference": -0.08, "mean_absolute_difference_as_percent_of_the_mean_size": 1.2, "mean_absolute_difference_in_changes_between_members_as_percent_of_their_mean_size": 32.1}, "CCSD(T) against ωB97M-V": {"on_each_member's_sign": {"agree": 3, "disagree": 0}, "on_each_pair's_order": {"agree": 3, "disagree": 0}, "mean_difference": -0.0833, "mean_absolute_difference_as_percent_of_the_mean_size": 1.6, "mean_absolute_difference_in_changes_between_members_as_percent_of_their_mean_size": 42.9}}}, {"quantity": "the adiabatic ionisation energy, in eV", "methods_and_checks": ["Single points in PySCF, in a triple-zeta basis with diffuse functions (quadruple zeta for CCSD(T)), on ωB97X-D3(BJ) structures, with a shared spin–orbit shift and, unless the value is vertical, zero-point energy. A member may never have been made. Each ion has the lowest form that any start reached. Other isomers weren't searched for, and may lie lower. The check that follows covers only the members that are marked as within it. On 23 measured adiabatic ionisation energies of transition metals' compounds (small oxides, carbonyls, Cp compounds and three monofluorides), ωB97M-V is off by a mean of 0.22 eV (2.9%), which passes the limit of 5% that was set beforehand, as do its trends."], "members": [{"member": "MoO(NMe2)", "ωB97M-V": 7.11, "PBE0-D3(BJ)": 7.19, "r²SCAN-D4": 7.26, "B2GP-PLYP-D3(BJ)": 7.06, "CCSD(T)": 7.22}, {"member": "WO(NMe2)", "note": "The methods disagree on the spin of WO(NMe2)⁺: the triplet is lower in PBE0-D3(BJ) and r²SCAN-D4, by up to 0.11 eV. The relaxed WO(NMe2)⁺ is taken as the singlet in every method. In ωB97M-V, WO(NMe2)⁺ is a mixture of spins (⟨S²⟩ is 0.53, against 0.00 for a pure singlet), and no energy is corrected for that.", "ωB97M-V": 7.19, "PBE0-D3(BJ)": 7.24, "r²SCAN-D4": 7.11, "B2GP-PLYP-D3(BJ)": 6.96, "CCSD(T)": 7.09}, {"member": "ReO(NMe2)", "ωB97M-V": 7.47, "PBE0-D3(BJ)": 7.21, "r²SCAN-D4": 7.14, "B2GP-PLYP-D3(BJ)": 7.28, "CCSD(T)": 7.33}], "agreement": {"margin": 0.05, "all methods": {"on_each_member's_sign": {"agree": 3, "disagree": 0}, "on_each_pair's_order": {"agree": 0, "disagree": 2, "too_close_to_tell": 1}}, "PBE0-D3(BJ) against ωB97M-V": {"on_each_member's_sign": {"agree": 3, "disagree": 0}, "on_each_pair's_order": {"agree": 0, "disagree": 0, "too_close_to_tell": 3}, "mean_difference": -0.0433, "mean_absolute_difference_as_percent_of_the_mean_size": 1.8, "mean_absolute_difference_in_changes_between_members_as_percent_of_their_mean_size": 94.4}, "r²SCAN-D4 against ωB97M-V": {"on_each_member's_sign": {"agree": 3, "disagree": 0}, "on_each_pair's_order": {"agree": 0, "disagree": 2, "too_close_to_tell": 1}, "mean_difference": -0.0867, "mean_absolute_difference_as_percent_of_the_mean_size": 2.6, "mean_absolute_difference_in_changes_between_members_as_percent_of_their_mean_size": 133.3}, "B2GP-PLYP-D3(BJ) against ωB97M-V": {"on_each_member's_sign": {"agree": 3, "disagree": 0}, "on_each_pair's_order": {"agree": 2, "disagree": 1}, "mean_difference": -0.157, "mean_absolute_difference_as_percent_of_the_mean_size": 2.2, "mean_absolute_difference_in_changes_between_members_as_percent_of_their_mean_size": 50.0}, "CCSD(T) against ωB97M-V": {"on_each_member's_sign": {"agree": 3, "disagree": 0}, "on_each_pair's_order": {"agree": 2, "disagree": 1}, "mean_difference": -0.0433, "mean_absolute_difference_as_percent_of_the_mean_size": 1.6, "mean_absolute_difference_in_changes_between_members_as_percent_of_their_mean_size": 69.4}}}, {"quantity": "the adiabatic electron affinity, in eV", "methods_and_checks": ["Single points in PySCF, in a triple-zeta basis with diffuse functions (quadruple zeta for CCSD(T)), on ωB97X-D3(BJ) structures, with a shared spin–orbit shift and, unless the value is vertical, zero-point energy. A member may never have been made. Each ion has the lowest form that any start reached. Other isomers weren't searched for, and may lie lower. The check that follows covers only the members that are marked as within it. On 36 measured adiabatic electron affinities of transition metals' compounds (mostly oxides and carbonyls, with only two halides), ωB97M-V is off by a mean of 0.20 eV (9.8%), which passes the limit of 12% that was set beforehand, as do its trends."], "members": [{"member": "MoO(NMe2)", "note": "In the reference determinant of B2GP-PLYP-D3(BJ), MoO(NMe2)⁻ is a mixture of spins (⟨S²⟩ is 2.22, against 2.00 for a pure triplet), which makes B2GP-PLYP-D3(BJ) less sure.", "ωB97M-V": 0.85, "PBE0-D3(BJ)": 0.62, "r²SCAN-D4": 0.58, "B2GP-PLYP-D3(BJ)": 0.72, "CCSD(T)": 0.85}, {"member": "WO(NMe2)", "note": "The methods disagree on the spin of WO(NMe2)⁻: the singlet is lower in r²SCAN-D4, by up to 0.02 eV. The relaxed WO(NMe2)⁻ is taken as the triplet in every method.", "ωB97M-V": 1.25, "PBE0-D3(BJ)": 0.98, "r²SCAN-D4": 0.86, "B2GP-PLYP-D3(BJ)": 1.13, "CCSD(T)": 1.2}, {"member": "ReO(NMe2)", "ωB97M-V": 1.24, "PBE0-D3(BJ)": 1.17, "r²SCAN-D4": 1.14, "B2GP-PLYP-D3(BJ)": 1.24, "CCSD(T)": 1.33}], "agreement": {"margin": 0.05, "all methods": {"on_each_member's_sign": {"agree": 3, "disagree": 0}, "on_each_pair's_order": {"agree": 2, "disagree": 0, "too_close_to_tell": 1}}, "PBE0-D3(BJ) against ωB97M-V": {"on_each_member's_sign": {"agree": 3, "disagree": 0}, "on_each_pair's_order": {"agree": 2, "disagree": 0, "too_close_to_tell": 1}, "mean_difference": -0.19, "mean_absolute_difference_as_percent_of_the_mean_size": 17.1, "mean_absolute_difference_in_changes_between_members_as_percent_of_their_mean_size": 50.0}, "r²SCAN-D4 against ωB97M-V": {"on_each_member's_sign": {"agree": 3, "disagree": 0}, "on_each_pair's_order": {"agree": 2, "disagree": 0, "too_close_to_tell": 1}, "mean_difference": -0.253, "mean_absolute_difference_as_percent_of_the_mean_size": 22.8, "mean_absolute_difference_in_changes_between_members_as_percent_of_their_mean_size": 72.5}, "B2GP-PLYP-D3(BJ) against ωB97M-V": {"on_each_member's_sign": {"agree": 3, "disagree": 0}, "on_each_pair's_order": {"agree": 2, "disagree": 0, "too_close_to_tell": 1}, "mean_difference": -0.0833, "mean_absolute_difference_as_percent_of_the_mean_size": 7.5, "mean_absolute_difference_in_changes_between_members_as_percent_of_their_mean_size": 32.5}, "CCSD(T) against ωB97M-V": {"on_each_member's_sign": {"agree": 3, "disagree": 0}, "on_each_pair's_order": {"agree": 2, "disagree": 0, "too_close_to_tell": 1}, "mean_difference": 0.0133, "mean_absolute_difference_as_percent_of_the_mean_size": 4.2, "mean_absolute_difference_in_changes_between_members_as_percent_of_their_mean_size": 35.0}}}, {"quantity": "the peak of the total cross section for ionisation by electrons, in Å²", "methods_and_checks": ["The binary-encounter-Bethe (BEB) model, on PySCF's Hartree–Fock orbitals with its threshold moved to DFT's ionisation energy, or on G₀W₀'s levels from ωB97X-D3(BJ). Both have core potentials beyond Ne. On 1 measured peak cross section of a transition metal's compound, BEB on Hartree–Fock's levels is off by 0.30 Å² (2.0%), but that is too few to judge."], "members": [{"member": "MoO(NMe2)", "BEB on Hartree–Fock's levels": 13.4, "BEB on G₀W₀'s levels": 15.8}, {"member": "WO(NMe2)", "BEB on Hartree–Fock's levels": 13.4, "BEB on G₀W₀'s levels": 15.8}, {"member": "ReO(NMe2)", "BEB on Hartree–Fock's levels": 13.7, "BEB on G₀W₀'s levels": 16.1}], "agreement": {"BEB on G₀W₀'s levels against BEB on Hartree–Fock's levels": {"on_each_member's_sign": {"agree": 3, "disagree": 0}, "on_each_pair's_order": {"agree": 2, "disagree": 0, "too_close_to_tell": 1}, "mean_difference": 2.4, "mean_absolute_difference_as_percent_of_the_mean_size": 17.8, "mean_absolute_difference_in_changes_between_members_as_percent_of_their_mean_size": 0.0}}}, {"quantity": "the mean static electronic polarisability, in Å³", "methods_and_checks": ["ωB97M-V without its VV10 term, in PySCF, with all electrons in x2c-TZVPPall and diffuse functions. The polarisability is the electronic part alone, from the dipole in small static fields. The check that follows covers only the members that are marked as within it. On 16 measured polarisabilities (of hydrides, halides, three metallocenes and OsO4), ωB97M-V is off by a mean of 0.31 Å³ (3.6%), which passes the limit of 6% that was set beforehand, as do its trends."], "members": [{"member": "MoO(NMe2)", "ωB97M-V": 13.2}, {"member": "WO(NMe2)", "ωB97M-V": 12.5}, {"member": "ReO(NMe2)", "ωB97M-V": 13.2}]}]}